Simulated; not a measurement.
{"formula": "Ba2Zn", "space_group": "Cmc2_1", "property": "electric field gradients and quadrupole couplings", "method": {"name": "r²SCAN", "program": "dft", "known_error": "In our tests on 74 crystals, none a known magnet or with a U, 83 quadrupole couplings lay typically 10% from the measured ones, but small ones can be far off, and in four salts with nearly degenerate d orbitals Fe's Mössbauer splittings were mostly 1.6 to 3 times too large."}, "notes": ["The gradients are for atoms at rest. Vzz is the tensor's principal value of largest size. A coupling is the size of eQVzz/h, for the isotope's tabulated quadrupole moment Q (Stone, IAEA, INDC(NDS)-0833, 2021). A site's number counts its element's sites in the structure's order.", "The gradients are those of the magnetic state, whose order, uneven filling of the orbitals or slight distortion can give a site a gradient or an asymmetry that the structure's symmetry forbids. Where it makes a site's atoms differ, the largest is given. An NQR line leaves out the hyperfine field of that order, which would split it."], "caution": "Some of these results are doubtful; see the notes after them.", "values": {"sites": {"Ba1": {"Vzz_1e21_V_per_m2": 5.64, "asymmetry": 0.12, "isotope": "137Ba", "quadrupole_coupling_size_MHz": 32.2, "highest_NQR_line_MHz": 16.1}, "Ba2": {"Vzz_1e21_V_per_m2": -5.28, "asymmetry": 0.84, "isotope": "137Ba", "quadrupole_coupling_size_MHz": 30.1, "highest_NQR_line_MHz": 16.8}, "Zn": {"Vzz_1e21_V_per_m2": -2.38, "asymmetry": 0.88, "Vzz_axis": "at 83° to its shortest bond (to Ba)", "isotope": "67Zn", "quadrupole_coupling_size_MHz": 7.01, "highest_NQR_line_MHz": 1.89}}}, "structure": {"cell": {"a": 4.357, "b": 15.562, "c": 8.065}, "sites": [["Ba", "4a", 0, 0.0249, 0], ["Ba", "4a", 0, 0.2792, 0.1568], ["Zn", "4a", 0, 0.3881, 0.7822]], "relaxed_in": "r²SCAN", "starting_structure": "a calculated one from the Alexandria database"}, "ground_state": {"method": "r²SCAN", "program": "dft", "energy_above_hull_meV_per_atom": null, "magnetic_order": "antiferromagnetic"}, "notes_on_the_results": {"notes": ["At Ba1 and Ba2, a coarser mesh of k-points may change the gradient by up to a quarter, or by 0.04 × 10²¹ V/m² where it is small.", "Where the asymmetry is near 1, Vzz's sign and axis say little.", "The remaining notes are on the crystal's structure and ground state.", "The crystal lies 47 meV per atom above another structure of this formula, one from the Materials Project in space group I4/mmm.", "Each spin is spread over several atoms or lies between them. The spin density's absolute value adds up to 0.96 μB per formula unit, and the moments within atomic spheres, without their signs, to 0.14. The state that counts as parallel spins has a net moment of 0.19 μB per formula unit, though part of that state's own spin density is opposed, so that its absolute value adds up to 0.67. DFT often gives a metal weak moments that the real one lacks, so this one's may not be real."]}, "run_times": {"this_property": ["r²SCAN single point with electric field gradients, 2 runs (12 atoms, spin-polarised): 2.8 min (180 k-points) and 12 min (360 k-points) on 16 vCPUs (Intel Xeon).", "r²SCAN single point with electric field gradients (12 atoms, 180 k-points, spin-polarised): 17 min on 4 vCPUs (Intel Xeon).", "Together these used 5.1 vCPU-hours."]}}